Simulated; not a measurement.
{"formula": "CdZn3S4", "space_group": "P-43m", "property": "Seebeck coefficient against doping and temperature", "of": {"carriers": "holes"}, "method": {"name": "Boltzmann equation at a constant relaxation time, on r²SCAN's bands with spin–orbit coupling", "program": "The DFT code and BoltzTraP2 26.3.1"}, "notes": ["BoltzTraP2 interpolated the bands from 107 k-points that symmetry leaves distinct, and misses further points near the edges by about 1 meV.", "Each mass is that of one parabolic band with as many holes and the same conductivity or Seebeck coefficient.", "While one sign of carrier conducts, the coefficient depends on how the relaxation time changes with energy, and not on its length. The second set of values has scattering in proportion to the density of states, which in doped crystals missed measurements by more, nearly always falling short, and sometimes had the wrong sign.", "Doping only moves the Fermi level in the static crystal's bands, which is crude at 10²¹ per cm³. Phonon drag and polarons are left out, and whether the crystal can be so doped or so heated isn't calculated.", "The remaining notes are on the crystal's structure and ground state.", "The gap in r²SCAN is typically 20 to 30% too narrow, by our tests."], "caution": "Some of these results are doubtful; see the notes after them.", "structure": {"cell": {"a": 5.511}, "sites": [["Cd", "1a", 0, 0, 0], ["Zn", "3c", 0, 0.5, 0.5], ["S", "4e", 0.2625, 0.2625, 0.2625]], "relaxed_in": "r²SCAN", "starting_structure": "a calculated one from the Materials Project"}, "values": {"net_doping_per_cm3": [1e+18, 1e+19, 1e+20, 1e+21], "seebeck_coefficient_microvolt_per_K": {"300 K": [599, 402, 218, 73], "600 K": [700, 502, 307, 130], "900 K": [754, 556, 359, 173]}, "seebeck_coefficient_with_scattering_by_density_of_states_microvolt_per_K": {"300 K": [519, 324, 156, 49], "600 K": [637, 440, 250, 93], "900 K": [697, 499, 304, 128]}, "conductivity_over_relaxation_time_1e18_per_ohm_m_s": {"300 K": [0.028, 0.28, 2.9, 30], "600 K": [0.029, 0.29, 2.9, 30], "900 K": [0.029, 0.29, 2.9, 30]}, "fermi_level_below_the_valence_band_top_eV": {"300 K": [-0.11, -0.05, 0.02, 0.16], "600 K": [-0.28, -0.16, -0.03, 0.14], "900 K": [-0.47, -0.29, -0.11, 0.12]}, "conductivity_mass_in_electron_masses": {"300 K": [0.99, 0.99, 0.99, 0.93], "600 K": [0.96, 0.96, 0.96, 0.94], "900 K": [0.96, 0.96, 0.96, 0.95]}, "seebeck_mass_in_electron_masses": {"300 K": [2.3, 2.3, 2.4, 2.5], "600 K": [2.5, 2.5, 2.5, 2.5], "900 K": [2.5, 2.5, 2.5, 2.5]}, "highest_power_factor_over_relaxation_time_1e10_W_per_m_K2_s": {"300 K": 18, "600 K": 51, "900 K": 88}, "doping_at_that_power_factor_per_cm3": {"300 K": 4e+20, "600 K": 1e+21, "900 K": 1e+21}, "seebeck_coefficient_at_that_power_factor_microvolt_per_K": {"300 K": 117, "600 K": 130, "900 K": 173}, "gap_of_these_bands_eV": 2.28}, "ground_state": {"method": "r²SCAN", "program": "dft", "energy_above_hull_meV_per_atom": 18, "magnetic_order": "none"}, "notes_on_the_results": {"notes": ["The bands have a gap of 2.28 eV, against a gap of 2.29 eV without spin–orbit coupling.", "Within 0.3 eV of their top, the valence bands have maxima at Γ (one valley, shared by 2 bands) and at Γ (one valley, 0.06 eV lower).", "The highest power factor is sought among the dopings of 10¹⁷ to 10²¹ per cm³ that give the coefficient the carriers' own sign, and leave the Fermi level within 0.5 eV of the gap. At 600 and 900 K it is still rising at one of those limits."], "on_the_method": {"known_error": "In our only tests with gaps over 1 eV in r²SCAN, on three oxides and TiCoSb, whose gaps reach 2.2 eV, it fell short of all 14 measured coefficients, typically by a third."}}, "run_times": {"this_property": ["r²SCAN+SOC single point with band energies, 4 runs (8 atoms, 54 k-points): from 20 s (bands at 53 k-points) to 55 s (bands at 19 k-points) on 4 vCPUs (AMD EPYC), summing to 2.5 min.", "BoltzTraP2, band interpolation and Boltzmann transport (8 atoms, 18 bands, 107 irreducible k-points): 10 s on 4 vCPUs (AMD EPYC).", "BoltzTraP2, band interpolation and search for valleys (8 atoms, 18 bands, 107 irreducible k-points): 11 s on 4 vCPUs (AMD EPYC).", "Together these used 11 vCPU-minutes."]}}